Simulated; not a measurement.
{"formula": "HoCr6Ge6", "space_group": "Amm2", "property": "magnetic moments under pressure", "method": {"name": "r²SCAN, from cells of slightly less and more volume with the shape and atoms relaxed, at 0 K", "program": "our DFT code", "known_error": "In our tests of r²SCAN on three strongly magnetic metals, the net moment's fall with pressure was within 12% of the measured one in two of them, but three times too small in YFe₂, and in 29 crystals whose d ln m/d ln V was 1 or more, another meta-GGA found no magnetic order in half, and typically differed by a factor of two in the rest; none of those tests used our PAW files with 4f in the core."}, "notes": ["r²SCAN can give V, Cr or Mn moments that are too large, or that the real metal lacks, and may then make it far too soft. In one test, on ten metals in which a third or more of the atoms were of those elements and had at least 1 μB, three bulk moduli were 24 to 43% below the measured ones, and the rest within 18%.", "The remaining notes are on the crystal's structure and ground state.", "Ho is calculated as trivalent, with its 4f electrons held in the core, so their moment and levels are left out. Its PAW file is pslibrary's, regenerated with an added f projector that was set by agreement with VASP.", "r²SCAN puts the magnetic metals Cr, Fe and Co too low in energy beside many of their compounds, so one that has been made can seem unstable, most of all where that element is among its competing phases.", "r²SCAN can give a metal moments that are too large, or that the real one lacks, and can choose the wrong order.", "r²SCAN's large moments on Cr made several metals' volumes over 5% too large in our tests."], "caution": "The crystal's structure or ground state is in some doubt; see the notes after the results.", "structure": {"cell": {"a": 8.276, "b": 9.348, "c": 5.276}, "sites": [["Ho", "2a", 0, 0, 0], ["Cr", "4c", 0.2527, 0, 0.4789], ["Cr", "8f", 0.2505, 0.2437, 0.2613], ["Ge", "4c", 0.3466, 0, 0.9792], ["Ge", "4d", 0, 0.1619, 0.5073], ["Ge", "4e", 0.5, 0.1646, 0.5137]], "relaxed_in": "r²SCAN", "starting_structure": "a calculated one from the Materials Project"}, "values": {"log_moment_slope_with_log_volume": 1.65, "hydrostatic_bulk_modulus_GPa": 80.3}, "ground_state": {"method": "r²SCAN", "program": "our DFT code", "energy_above_hull_meV_per_atom": 9, "magnetic_order_without_4f_moments": "antiferromagnetic"}, "notes_on_the_results": {"notes": ["With 2% less and more volume (steps of 0.02 in ln V), and the shape and atoms relaxed, in the same magnetic order, the pressure changes by +1.70 and −1.51 GPa, which is a bulk modulus of 80.3 GPa. Each 1% of volume changes a by 0.16%, b by 0.43% and c by 0.42%.", "The integral of the spin density's size, which is 1.50 μB per atom, changes by −3.41% when squeezed and by +3.20% when stretched, so d ln m/d ln V is 1.65.", "The remaining notes are on the crystal's structure and ground state.", "The crystal's relaxation began in space group P6/mmm with 13 atoms in the primitive cell, and didn't keep that symmetry.", "A non-collinear magnetic order, of which none was calculated, is likely to be lower."]}, "run_times": {"this_property": ["Our DFT code, r²SCAN relaxation in a fixed cell, 8 runs (26 atoms, 224 k-points, spin-polarised): from 74 s (1 step) to 3.0 min (5 steps) on 16 vCPUs (AMD EPYC), summing to 17 min."]}}